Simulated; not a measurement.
{"formula": "SrBiMnSbO6", "space_group": "Pc", "property": "orbital make-up of the electronic states", "method": {"name": "r²SCAN+U (U = 1.7 eV on Mn), with Löwdin's projections of the states", "program": "our DFT code", "known_error": "In our tests on eleven compounds of Cr to Ni, VASP's U, which acts on other orbitals than our DFT code's, gave the d states 1 to 9 points more of the valence edge, in one made the lowest empty state another band's, and moved the d states' centre up by up to 0.4 eV and the anion's p down by up to 0.6 in the five where those were compared, while another choice of orbitals often changes a share by 10 to 60% of itself."}, "notes": ["Our DFT code projects the states on free atoms' orbitals, made orthogonal by Löwdin's method, and our own script averages over energy, so counts and shares are approximate.", "A shell's centre is the mean energy of the middle 80% of its filled states, over all its element's atoms, and its marks are the means around their 10% and 90% points. Its count includes its share of the bonds, so a formally empty shell has one too.", "What a shell has below the lowest energy that is counted, as in the 2s bands of N, O and F, is left out, so its count can be short.", "Energies are from the valence-band top, and states are counted down to −12 eV, or −17 for Bi 6s and Sb 5s. A shell may have gaps between its marks, so its centre is a mean and needn't be a level. Weight in a distant band can pull a mark far out, and the centre too.", "The U lowers the filled states of the shell that it acts on and raises the empty ones, so these figures depend on its size.", "The shares of the highest filled and the lowest empty state are means over any states that are degenerate with them. Those within 0.3 eV can differ, since a flatter band nearby can outweigh that state.", "The rest of the states lies in shells that aren't named, such as most elements' outer s, or in no orbital, as between the atoms. Most metals' empty p shells aren't projected on, so their neighbours' counts and shares take in part of that weight.", "The empty d shell of Sr is projected on for the shares, and not for the counts.", "The d shell of Sr is wide enough to take in part of the neighbours' states, so its weight in the filled states can be too high.", "These states are calculated without spin–orbit coupling, which would split Bi 6p and Sb 5p.", "The remaining notes are on the crystal's structure and ground state.", "In our tests on oxides, the gap in r²SCAN with a U missed measured ones by 0.5 eV on average, and was about as often too wide as too narrow.", "With spin–orbit coupling a gap in r²SCAN+U is usually too narrow, so it needn't be nearer the real one than the gap without.", "r²SCAN+U can choose the wrong magnetic order, or give one to a crystal that really has none."], "caution": "The crystal's structure or ground state is in some doubt; see the notes after the results.", "values": {"filled_shells": {"Bi 6s": {"electrons_per_atom": 1.8, "centre_eV": -9.04, "lower_mark_eV": -10.4, "upper_mark_eV": -1.4}, "Bi 6p": {"electrons_per_atom": 1.3, "centre_eV": -4.31, "lower_mark_eV": -5.9, "upper_mark_eV": -2.3}, "Mn 3d": {"electrons_per_atom": 5.2, "centre_eV": -2.27, "lower_mark_eV": -4.6, "upper_mark_eV": -0.2}, "Sb 5s": {"electrons_per_atom": 0.7, "centre_eV": -8.66, "lower_mark_eV": -9.9, "upper_mark_eV": -7.0}, "Sb 5p": {"electrons_per_atom": 1.1, "centre_eV": -5.51, "lower_mark_eV": -6.2, "upper_mark_eV": -3.3}, "O 2p": {"electrons_per_atom": 5.1, "centre_eV": -3.2, "lower_mark_eV": -6.2, "upper_mark_eV": -1.4}}, "shares_within_0.3_eV_of_the_valence_band_top_percent": {"Mn 3d": 48, "O 2p": 45, "Bi 6s": 1, "Sb 5p": 1, "Sb 5s": 1, "Bi 6p": 1, "the rest": 4}, "shares_within_0.3_eV_of_the_conduction_band_bottom_percent": {"Bi 6p": 52, "O 2p": 18, "Sb 5s": 5, "Mn 3d": 5, "Sr 4d": 3, "Sb 5p": 1, "Bi 6s": 1, "the rest": 15}, "shares_of_the_highest_filled_state_percent": {"Mn 3d": 50, "O 2p": 45, "Sb 5p": 1, "the rest": 4}, "shares_of_the_lowest_empty_state_percent": {"Bi 6p": 67, "O 2p": 13, "Mn 3d": 5, "Sb 5s": 1, "Sb 5p": 1, "Sr 4d": 1, "Bi 6s": 1, "the rest": 9}}, "structure": {"cell": {"a": 5.585, "b": 5.885, "c": 9.855, "beta": 124.45}, "sites": [["Sr", "2a", 0, 0.2069, 0], ["Bi", "2a", 0.4613, 0.3145, 0.4733], ["Mn", "2a", 0.2394, 0.2383, 0.7476], ["Sb", "2a", 0.7422, 0.2444, 0.2555], ["O", "2a", 0.0011, 0.4873, 0.8103], ["O", "2a", 0.0785, 0.0601, 0.2973], ["O", "2a", 0.4236, 0.43, 0.241], ["O", "2a", 0.5119, 0.0336, 0.7103], ["O", "2a", 0.5696, 0.2939, 0.0176], ["O", "2a", 0.8862, 0.2189, 0.4946]], "relaxed_in": "r²SCAN+U (U = 1.7 eV on Mn)", "starting_structure": "a calculated one from the Alexandria database"}, "ground_state": {"method": "r²SCAN+U", "program": "our DFT code", "energy_above_hull_meV_per_atom": 1, "magnetic_order": "antiferromagnetic"}, "notes_on_the_results": {"notes": ["The remaining notes are on the crystal's structure and ground state.", "The ground state's band edges weren't searched for again with spin–orbit coupling, so its gap with that may be too wide."]}, "run_times": {"this_property": ["Our DFT code, r²SCAN+U single point with density of states, 2 runs (40 atoms, 48 k-points, 448-point k-mesh for the density of states, spin-polarised): 6.0 to 6.6 min each on 16 vCPUs (AMD EPYC).", "Of these, the runs added for the analysis of the shells (methods run: r²SCAN+U) used 1.8 vCPU-hours.", "Of these, the runs added for the analysis of the band edges (methods run: r²SCAN+U) used 97 vCPU-minutes.", "A calculation may also rest on runs that weren't added for it."]}}